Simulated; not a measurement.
{"formula": "C12H6Li2O4", "space_group": "P2_1/c", "property": "point defect", "of": {"defect": "C vacancy", "site": ["C", "4e", 0.4533, 0.2288, 0.1177]}, "method": {"name": "DD-RSH-CAM supercell at one k-point, with the atoms held where r²SCAN+rVV10 left them after a search in PBEsol, and corrected for its size", "program": "VASP 6.6.1, with our DFT code for the band gap and the permittivities, and pydefect 0.10.1 for the correction"}, "notes": ["The remaining notes are on the crystal's structure and ground state.", "The gap in r²SCAN+rVV10 is typically 20 to 30% too narrow, by our tests."], "caution": "Some of these results are doubtful; see the notes after them.", "values": {"stable_charges": null, "transition_levels": null}, "structure": {"cell": {"a": 10.192, "b": 5.347, "c": 8.355, "beta": 100.76}, "sites": [["Li", "4e", 0.014, 0.1144, 0.147], ["H", "4e", 0.2732, 0.1774, 0.208], ["H", "4e", 0.2979, 0.6449, 0.4416], ["H", "4e", 0.497, 0.0545, 0.1673], ["C", "4e", 0.1401, 0.611, 0.1127], ["C", "4e", 0.2713, 0.5258, 0.0759], ["C", "4e", 0.3281, 0.2032, 0.6391], ["C", "4e", 0.3415, 0.6792, 0.9892], ["C", "4e", 0.4533, 0.2288, 0.1177], ["C", "4e", 0.4711, 0.6146, 0.9668], ["O", "4e", 0.0776, 0.0351, 0.6913], ["O", "4e", 0.1005, 0.6716, 0.5683]], "relaxed_in": "r²SCAN+rVV10", "starting_structure": "a measured one from the Crystallography Open Database"}, "ground_state": {"method": "r²SCAN+rVV10", "program": "our DFT code", "energy_above_hull_meV_per_atom": 140, "magnetic_order": "none"}, "notes_on_the_results": {"notes": ["Charges from +2 to −2 were calculated, in a supercell of 96 atoms whose images lie 9.9 Å apart. There, at one mean-value k-point, away from Γ, VASP relaxed 16 defect structures with PBEsol, and then, with r²SCAN+rVV10, the best at each charge that the defect held. A relaxation stops, often at its first step in the second functional, once it is predicted to gain under 4 meV more in the first or 8 meV in the second, and that gain is counted. One that runs out of steps may have up to 50 meV left. The size correction (after Kumagai and Oba) uses a static permittivity of 3.3 to 5.7 by axis. Of three sites it is on the one that is lowest at a charge of 0, by 1.13 and 3.41 eV in PBEsol. Its other charges were started only there, and on another site its levels may differ. Of the six sites that C has, only three were calculated.", "VASP then ran DD-RSH-CAM on five of the defect's structures and on the perfect cell, with the atoms held. Those are the states that were stable in r²SCAN or might become so, and the hybrid hasn't tested any other charge. The valence-band top is the perfect cell's highest level, moved by r²SCAN's step from its k-point to the true top, and the gap of 4.5 eV is DD-RSH-CAM's by our DFT code. DD-RSH-CAM's share of exact exchange falls from 100% at short range to 31% at long range, which is the inverse of the crystal's electronic permittivity, and is half way between at 0.4 Å.", "Its levels in DD-RSH-CAM aren't settled, since at a charge of +1 a carrier has a wide orbital, which in so small a cell gains up to 0.6 eV too much by exchange with itself.", "Counting from the valence-band top, the study from r²SCAN+rVV10's energies, in HSE06's gap of 3.3 eV, has no level in the gap.", "These further numbers aren't settled. By DD-RSH-CAM's own states, at +2, +1, 0, −1 and −2, (+1/0) lies 0.21 eV above the valence-band top. The energy of so spread a hole depends on the cell. At its one k-point, the perfect crystal's highest filled level lies 0.14 eV below the valence-band top, and the hole gains up to 0.58 eV by exchange with itself.", "The remaining notes are on the crystal's structure and ground state.", "Its volume ends 5% smaller than in the measured structure from which it began."], "on_the_method": {"known_error": "This sort of defect wasn't checked systematically, but donors' levels deeper than 0.1 eV were 0.4 eV from measured ones on average, and anion vacancies' 0.2 eV."}}, "run_times": {"this_property": ["Our DFT code, r²SCAN DFPT permittivity and Born charges with their ground state (48 atoms, 36 k-points, further k-points of its own for the field's response): 30 s on 16 vCPUs (AMD EPYC).", "Our DFT code, RPA@r²SCAN dielectric matrix at one q-point with its ground state (48 atoms, 2 k-points, 1,866 empty bands, 150 eV screening cutoff): 63 s on 16 vCPUs (AMD EPYC).", "Our DFT code, DD-RSH-CAM single point (48 atoms, 30 k-points): 5.4 min on 16 vCPUs (Intel Xeon).", "Our DFT code, DD-RSH-CAM's screened stand-in single point with band energies (48 atoms, 30 k-points, bands at 3 k-points): 3.3 min on 16 vCPUs (AMD EPYC).", "Our DFT code, r²SCAN single point, 2 runs (48 atoms): 7 s (24 k-points) and 11 s (96 k-points) on 16 vCPUs (AMD EPYC).", "Our DFT code, r²SCAN single point with band energies, 3 runs (48 atoms, 24 k-points): from 14 s (bands at 48 k-points) to 15 s (bands at 74 k-points) on 16 vCPUs (AMD EPYC), summing to 43 s.", "Our DFT code, HSE06 single point with band energies (48 atoms, 30 k-points, bands at 3 k-points): 6.1 min on 16 vCPUs (Intel Xeon).", "Our DFT code, r²SCAN single point with band energies (48 atoms, 50 k-points, bands at 4 k-points): 14 s on 16 vCPUs (Intel Xeon).", "Our DFT code, r²SCAN DFPT Γ-point phonons, permittivity and Born charges with their ground state (48 atoms, 36 k-points, further k-points of its own for the field's response): 3.9 min on 16 vCPUs (Intel Xeon).", "pydefect, finite-size charge corrections, 19 runs: 2 to 4 s each on 4 vCPUs (AMD EPYC), summing to 50 s.", "Its runs, timed or not, include those on the perfect crystal, and the semilocal search for the defect's structures."]}}